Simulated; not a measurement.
{"formula": "BaIr2Cu", "space_group": "R3m", "property": "Mössbauer parameters", "of": {"nucleus": "193Ir"}, "method": {"name": "r²SCAN", "program": "dft", "known_error": "These runs use the DFT code's usual PAW data, as the ground state did."}, "notes": ["The hyperfine field rests on the calculated magnetic order, leaves out its orbital and dipolar parts, which can be as large, and isn't given as a value. It has hardly been tested at this nucleus, and may be several times off.", "Spin–orbit coupling is left out, which can move the gradients at and beside Ir. In our tests it moved some heavy elements' by next to nothing, and Bi's in Bi₂Se₃ by over half.", "The gradients are those of the magnetic state, whose order, uneven filling of the orbitals or slight distortion can give a site a gradient or an asymmetry that the structure's symmetry forbids.", "The remaining notes are on the crystal's structure and ground state.", "The magnetic orders were compared without spin–orbit coupling, which is strong on Ir, and can change which is lowest.", "r²SCAN can give a metal moments that are too large, or that the real one lacks, and can choose the wrong order."], "caution": "The crystal's structure or ground state is in some doubt; see the notes after the results.", "values": {"sites": {"Ir1": {"isomer_shift_mm_per_s": 1.95, "quadrupole_splitting_mm_per_s": 3.72, "Vzz_1e21_V_per_m2": 24.1, "asymmetry": 0, "Vzz_axis": "along c", "contact_hyperfine_field_T": null}, "Ir2": {"isomer_shift_mm_per_s": 1.52, "quadrupole_splitting_mm_per_s": 3.19, "Vzz_1e21_V_per_m2": 20.7, "asymmetry": 0, "Vzz_axis": "along c", "contact_hyperfine_field_T": null}}, "mean_isomer_shift_mm_per_s": 1.73}, "structure": {"cell": {"a": 4.368, "c": 16.655}, "sites": [["Ba", "3a", 0, 0, 0], ["Ir", "3a", 0, 0, 0.1844], ["Ir", "3a", 0, 0, 0.5105], ["Cu", "3a", 0, 0, 0.8178]], "relaxed_in": "r²SCAN", "starting_structure": "a calculated one from the Alexandria database"}, "ground_state": {"method": "r²SCAN", "program": "dft", "energy_above_hull_meV_per_atom": 44, "magnetic_order": "ferromagnetic", "kind_of_order_is_decided_in_this_method": false}, "notes_on_the_results": {"notes": ["The parameters are for atoms at rest. Velocities are for the γ ray of 73 keV. The splitting has the sign of eQVzz, for the ground level's tabulated quadrupole moment Q of +751 mb (Stone, IAEA, INDC(NDS)-0833, 2021). A site's number counts its element's sites in the structure's order.", "At Ir1 the calculation gives a contact hyperfine field of −12.5 T, counted as positive along the crystal's net spin moment.", "At Ir2 the calculation gives a contact hyperfine field of −12.1 T, counted as positive along the crystal's net spin moment.", "By Löwdin's projections in the DFT code, Ir1's d orbitals hold 7.97 electrons, and dxy + dx²−y² − (dxz + dyz)/2 − dz² is −0.32, with z along the axis of Vzz; Ir2's d orbitals hold 7.98 electrons, and dxy + dx²−y² − (dxz + dyz)/2 − dz² is −0.34, with z along the axis of Vzz. These counts move charge from anions to cations, so they compare only between sites with like neighbours, and to about 0.03 electron. A positive imbalance makes Vzz more positive, but uneven p orbitals, which aren't counted, often outweigh it.", "The isomer shift is against Ir metal, from the density at the nucleus by a straight line that is fitted to the measured shifts of 7 sites. So few sites make the known error itself unsure, and five of them are complex ions, which we calculated in salts of our own choice.", "The remaining notes are on the crystal's structure and ground state.", "The magnetic order is undecided, since the lowest states are too close to rank with confidence."]}, "run_times": {"this_property": ["r²SCAN single point with electric field gradients (4 atoms, 12,800 k-points, spin-polarised): 3.8 min on 16 vCPUs (Intel Xeon).", "r²SCAN single point with electric field gradients on a coarser k-mesh as a check (4 atoms, 5,324 k-points, spin-polarised): 83 s on 16 vCPUs (Intel Xeon).", "r²SCAN single point (4 atoms, 2,704 k-points, spin-polarised): 65 s on 16 vCPUs (AMD EPYC).", "Together these used 1.7 vCPU-hours."]}}